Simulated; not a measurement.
{"formula": "MgGeN2", "space_group": "Pna2_1", "property": "core-level binding energy in X-ray photoemission", "of": {"line": "Ge 3d5/2"}, "method": {"name": "HSE06 without the valence electrons' spin–orbit coupling, with a core electron taken out of one atom in a supercell of 64 atoms, and the valence electrons relaxed (ΔSCF)", "program": "dft", "known_error": "In our tests without moments, this calculation in HSE06 put 15 measured lines of elements past Ti too low by 0.4 to 2.8 eV, so only differences between one element's crystals should be set against measurements."}, "notes": ["The hole leaves the supercell charged. The DFT code adds 0.49 eV for its periodic images, with the electrons' permittivity of 4.5 to 4.7 that it gives in r²SCAN.", "Counted from the valence band's top, an energy tells as much of that top as of the atom's charge, and a spectrum that is counted from the Fermi level would lie higher.", "The energies are the calculation's own, with no measured line to set their scale. In the supercell, the DFT code's search for a lower state of the electrons was off. Satellites, vibrations and surfaces are left out.", "The remaining notes are on the crystal's structure and ground state.", "The gap in r²SCAN is typically 20 to 30% too narrow, by our tests."], "structure": {"cell": {"a": 5.497, "b": 6.606, "c": 5.171}, "sites": [["Mg", "4a", 0.0849, 0.1234, 0], ["Ge", "4a", 0.0736, 0.6258, 0.0078], ["N", "4a", 0.0598, 0.6066, 0.3673], ["N", "4a", 0.1006, 0.1439, 0.406]], "relaxed_in": "r²SCAN", "starting_structure": "a calculated one from the Materials Project"}, "values": {"binding_energy_from_the_valence_band_top_eV": 28.29, "counted_from": "the valence band's top"}, "ground_state": {"method": "r²SCAN", "program": "dft", "energy_above_hull_meV_per_atom": 0, "magnetic_order": "none"}, "notes_on_the_results": {"notes": ["The same calculation in plain r²SCAN gives 29.67 eV. Part of that difference is the core's own, and alike in all of the element's crystals.", "The remaining notes are on the crystal's structure and ground state.", "An estimate puts this formula's other structure higher. It rests on a stored DFT result in the DFT code's r²SCAN+rVV10, shifted by a fit to the scale of the DFT code's r²SCAN. Only the shift depends on a structure that a learned potential relaxed."]}, "run_times": {"this_property": ["HSE06 single point (16 atoms, 32 k-points): 22 s on 16 vCPUs (AMD EPYC).", "r²SCAN DFPT permittivity and Born charges with their ground state (16 atoms, 54 k-points, 54-point k-mesh for the density and further k-points of its own for the field's response): 29 s on 16 vCPUs (Intel Xeon).", "pydefect, image-charge correction: 1 s on 4 vCPUs (AMD EPYC).", "HSE06 ΔSCF core-level binding energy from a ground state and a spin-polarised core-hole run (64 atoms, 8 k-points): 35 min on 16 vCPUs (AMD EPYC).", "r²SCAN single point (16 atoms, 32 k-points): 6 s on 4 vCPUs (AMD EPYC).", "r²SCAN ΔSCF core-level binding energy from a ground state and a spin-polarised core-hole run (64 atoms, 8 k-points): 62 s on 16 vCPUs (AMD EPYC).", "Together these used 9.9 vCPU-hours."]}}